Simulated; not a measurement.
{"formula": "Ba3RhPt6B2", "space_group": "R-3m", "property": "electric field gradients and quadrupole couplings", "method": {"name": "r²SCAN", "program": "dft", "known_error": "These runs use's own PAW data, which differ from the ground state's."}, "notes": ["The gradients are for atoms at rest. Vzz is the tensor's principal value of largest size. A coupling is the size of eQVzz/h, for the isotope's tabulated quadrupole moment Q (Stone, IAEA, INDC(NDS)-0833, 2021). A site's number counts its element's sites in the structure's order.", "Spin–orbit coupling is left out, which can move the gradients at and beside Pt. In our tests it moved some heavy elements' by next to nothing, and Bi's in Bi₂Se₃ by over half.", "We haven't compared a gradient at Pt with measurement, so the known error doesn't cover it."], "caution": "Some of these results are doubtful; see the notes after them.", "values": {"sites": {"Ba1": {"Vzz_1e21_V_per_m2": 25.3, "asymmetry": 0.0, "isotope": "137Ba", "quadrupole_coupling_size_MHz": 144, "highest_NQR_line_MHz": 72.1}, "Ba2": {"Vzz_1e21_V_per_m2": -3.61, "asymmetry": 0.0, "isotope": "137Ba", "quadrupole_coupling_size_MHz": 20.6, "highest_NQR_line_MHz": 10.3}, "Rh": {"Vzz_1e21_V_per_m2": -7.39, "asymmetry": 0.0}, "Pt": {"Vzz_1e21_V_per_m2": 19.8, "asymmetry": 0.86, "Vzz_axis": "at right angles to c"}, "B": {"Vzz_1e21_V_per_m2": -0.13, "asymmetry": 0.0, "isotope": "11B", "quadrupole_coupling_size_MHz": 0.131, "highest_NQR_line_MHz": 0.065}}}, "structure": {"cell": {"a": 5.686, "c": 23.678}, "sites": [["Ba", "3a", 0, 0, 0], ["Ba", "6c", 0, 0, 0.1444], ["Rh", "3b", 0, 0, 0.5], ["Pt", "18h", 0.1634, 0.8366, 0.3964], ["B", "6c", 0, 0, 0.3301]], "relaxed_in": "r²SCAN", "starting_structure": "a calculated one from the Open Quantum Materials Database"}, "ground_state": {"method": "r²SCAN", "program": "dft", "energy_above_hull_meV_per_atom": 76, "magnetic_order": "none"}, "notes_on_the_results": {"notes": ["By Löwdin's projections in the DFT code, Pt's d orbitals hold 8.92 electrons, and dxy + dx²−y² − (dxz + dyz)/2 − dz² is −0.18, with z along the axis of Vzz. These counts move charge from anions to cations, so they compare only between sites with like neighbours, and to about 0.03 electron. A positive imbalance makes Vzz more positive, but uneven p orbitals, which aren't counted, often outweigh it.", "The gradient at Pt is what is left of large parts that cancel.", "At Ba1, Ba2, Rh and B, a coarser mesh of k-points may change the gradient by up to a quarter, or by 0.04 × 10²¹ V/m² where it is small.", "Where the asymmetry is near 1, Vzz's sign and axis say little."]}, "run_times": {"this_property": ["r²SCAN single point with electric field gradients (12 atoms, 1,323 k-points): 1.9 min on 4 vCPUs (Intel Xeon).", "r²SCAN single point with electric field gradients on a coarser k-mesh as a check (12 atoms, 500 k-points): 66 s on 4 vCPUs (Intel Xeon).", "r²SCAN single point (12 atoms, 500 k-points): 59 s on 4 vCPUs (Intel Xeon).", "Together these used 16 vCPU-minutes."]}}